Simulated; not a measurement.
{"formula": "FeRhIrAl", "space_group": "F-43m", "property": "Bader charges", "method": {"name": "r²SCAN, with Bader's analysis of the density", "program": "our DFT code", "known_error": "In our tests on over 100 crystals, our DFT code's and VASP's mean charges of an element differed by 0.01 e in the median, and by about 0.3 e at most, in perchlorates, where our DFT code's match a calculation with all the electrons."}, "notes": ["A Bader charge is not an oxidation state: in a salt it's usually smaller, and in an alloy it also counts how the atoms share the space.", "Our own script averages the atoms' charges, and gives any maximum of the density on a bond between two like atoms of a non-metal or metalloid to those atoms.", "Electrons between the atoms, as in an electride, count as an atom's unless the density has a maximum there.", "The values leave out spin–orbit coupling.", "The remaining notes are on the crystal's structure and ground state.", "r²SCAN puts the magnetic metals Cr, Fe and Co too low in energy beside many of their compounds, so one that has been made can seem unstable, most of all where that element is among its competing phases.", "r²SCAN can give a metal moments that are too large, or that the real one lacks, and can choose the wrong order."], "values": {"mean_charges_e": {"Fe": 0.81, "Rh": -1.06, "Ir": -1.88, "Al": 2.13}, "mean_basin_volumes_Å3": {"Fe": 9.5, "Rh": 17.7, "Ir": 21.7, "Al": 4.8}}, "structure": {"cell": {"a": 5.991}, "sites": [["Fe", "4a", 0, 0, 0], ["Rh", "4c", 0.25, 0.25, 0.25], ["Ir", "4d", 0.75, 0.75, 0.75], ["Al", "4b", 0.5, 0.5, 0.5]], "relaxed_in": "r²SCAN", "starting_structure": "a calculated one from the Alexandria database"}, "ground_state": {"method": "r²SCAN", "program": "our DFT code", "energy_above_hull_meV_per_atom": 3, "magnetic_order": "ferromagnetic"}, "run_times": {"this_property": ["Our DFT code, r²SCAN single point with Bader charges (4 atoms, 16×16×16 k-mesh, spin-polarised): 49 s on 4 vCPUs (AMD EPYC)."]}}